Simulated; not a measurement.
{"material": "amorphous Ho₀.₇Hf₀.₃O₁.₆₅ on 4H-SiC", "family": "amorphous insulators on GaN and silicon carbide", "design": {"channel": "4H-SiC", "host": "Ho", "guest": "Hf", "share": 0.3, "nitrogen": 0}, "what": "one periodic stack of amorphous Ho₀.₇Hf₀.₃O₁.₆₅ and 4H-SiC(0001), with two interfaces", "formula": "Hf10Ho24C120H24O68Si120", "method": "Quenched from the melt with the learned potential PET-MAD, and partly relaxed in r²SCAN (our DFT code) with the channel's inner planes held. The barriers use this stack's line-up, HSE06 edges for the channel, and dielectric-dependent PBE0 edges for the vibrating glass. The channel is two mirrored halves, whose backs are capped with hydrogen and face each other across a gap.", "check_against_measurements": {"summary": "Barriers for holes were compared with 18 photoemission values from three groups, mostly of simple oxides on GaN. A change of insulator within one group's values was 0.63 eV off, against 1.03 eV for predicting no change, but among the metal oxides alone it was hardly better than predicting no change. Barriers for electrons failed the same check (1.6 eV off, no better than no change), and oxynitrides, the interface's own dipole and the other properties are unchecked.", "properties": {"barrier for holes": {"bar": "missed, with an error in a change of 0.63 eV, where 0.5 was allowed and predicting no change gives 1.03", "least_change_taken_as_resolved": "0.65 eV"}}, "failed": {"barrier for electrons": "an error in a change of 1.63 eV, against a bar of 0.50 and 1.60 for predicting no change"}}, "known_limit": "Against 12 measured cases on GaN and SiC, ten of this method's conduction edges were within about 0.8 eV, as often high as low. MgO's was about 3 eV too low, and that of an oxide of Al and Ti 1.5 eV too high. So a change in the barrier for electrons between insulators was no better than predicting none. Where our DFT code holds a lanthanide's 4f shell in the core, it uses pslibrary's PAW files with an added f projector. That projector was set by agreement with VASP, so a repeat in VASP isn't wholly independent.", "caveats": ["The learned potential treated Ho as Y. DFT has Ho with its 4f shell in the core, so the edges leave out any 4f levels.", "By our own rule, a cell is partly crystallised if its cations' strongest Bragg peak is over half a perfect crystal's. Glassy ones have 0.15 to 0.4 of it, and some lie between.", "The hybrid's gaps of these glasses can miss those of real films by about 2 eV either way. Silica's is 9.9 eV against a measured 8.9 (Afanas'ev and Stesmans, 2000), and MgO's barriers on GaN are 2.3 eV for holes and 0.1 for electrons, against a measured 1.2 and 2.8 (Supardan and colleagues, 2019)."], "quench_ps": 13.8, "partly_crystallised": false, "strongest_bragg_peak_of_the_cations": 0.497, "barriers_ev": {"electrons": 0.633, "holes": 2.035}, "r2scan_gap_at_one_k_point_ev": 2.024, "largest_force_left_ev_angstrom": 0.05, "structure_from_learned_potential": {"lattice_angstrom": [[9.228, 5.328, 0.0], [-9.228, 5.328, 0.0], [0.0, 0.0, 45.072]], "sites_fractional": [["Si", 0.0011, 0.51, 0.6083], ["Si", 0.1712, 0.8433, 0.6068], ["Si", 0.9998, 0.9994, 0.6081], ["Si", 0.1697, 0.3432, 0.6101], ["Si", 0.3298, 0.6757, 0.608], ["Si", 0.334, 0.1728, 0.6097], ["Si", 0.4983, 0.5049, 0.6094], ["Si", 0.6694, 0.8342, 0.6078], ["Si", 0.504, 0.0023, 0.6082], ["Si", 0.668, 0.3343, 0.6088], ["Si", 0.8305, 0.6655, 0.607], ["Si", 0.8351, 0.1672, 0.6089], ["C", 0.1654, 0.673, 0.5932], ["C", 0.339, 0.008, 0.5943], ["C", 0.1662, 0.1715, 0.5957], ["C", 0.3333, 0.5069, 0.595], ["C", 0.5023, 0.8359, 0.5944], ["C", 0.5012, 0.338, 0.5954], ["C", 0.6653, 0.6675, 0.5939], ["C", 0.8349, 0.0021, 0.5942], ["C", 0.6695, 0.1688, 0.5946], ["C", 0.8322, 0.5005, 0.5939], ["C", 0.9994, 0.8343, 0.5939], ["C", 0.0007, 0.3388, 0.596], ["Si", 0.1662, 0.6674, 0.5518], ["Si", 0.3347, 0.0018, 0.5523], ["Si", 0.1666, 0.1678, 0.5529], ["Si", 0.3332, 0.501, 0.5527], ["Si", 0.5004, 0.8336, 0.5523], ["Si", 0.5001, 0.3341, 0.5529], ["Si", 0.6659, 0.6664, 0.5521], ["Si", 0.8336, 0.0004, 0.5522], ["Si", 0.6671, 0.167, 0.5524], ["Si", 0.8329, 0.4997, 0.5521], ["Si", 0.9998, 0.8334, 0.552], ["Si", 0.0001, 0.3342, 0.5529], ["C", 0.1667, 0.5, 0.5383], ["C", 0.3333, 0.8333, 0.5383], ["C", 0.1667, 1.0, 0.5383], ["C", 0.3333, 0.3333, 0.5383], ["C", 0.5, 0.6667, 0.5383], ["C", 0.5, 0.1667, 0.5383], ["C", 0.6667, 0.5, 0.5383], ["C", 0.8333, 0.8333, 0.5383], ["C", 0.6667, 1.0, 0.5383], ["C", 0.8333, 0.3333, 0.5383], ["C", 0.0, 0.6667, 0.5383], ["C", 0.0, 0.1667, 0.5383], ["Si", 0.1667, 0.5, 0.4963], ["Si", 0.3333, 0.8333, 0.4963], ["Si", 0.1667, 1.0, 0.4963], ["Si", 0.3333, 0.3333, 0.4963], ["Si", 0.5, 0.6667, 0.4963], ["Si", 0.5, 0.1667, 0.4963], ["Si", 0.6667, 0.5, 0.4963], ["Si", 0.8333, 0.8333, 0.4963], ["Si", 0.6667, 1.0, 0.4963], ["Si", 0.8333, 0.3333, 0.4963], ["Si", 0.0, 0.6667, 0.4963], ["Si", 0.0, 0.1667, 0.4963], ["C", 0.1667, 0.6667, 0.4823], ["C", 0.3333, 0.0, 0.4823], ["C", 0.1667, 0.1667, 0.4823], ["C", 0.3333, 0.5, 0.4823], ["C", 0.5, 0.8333, 0.4823], ["C", 0.5, 0.3333, 0.4823], ["C", 0.6667, 0.6667, 0.4823], ["C", 0.8333, 0.0, 0.4823], ["C", 0.6667, 0.1667, 0.4823], ["C", 0.8333, 0.5, 0.4823], ["C", 0.0, 0.8333, 0.4823], ["C", 0.0, 0.3333, 0.4823], ["Si", 0.1667, 0.6667, 0.4404], ["Si", 0.3333, 0.0, 0.4404], ["Si", 0.1667, 0.1667, 0.4404], ["Si", 0.3333, 0.5, 0.4404], ["Si", 0.5, 0.8333, 0.4404], ["Si", 0.5, 0.3333, 0.4404], ["Si", 0.6667, 0.6667, 0.4404], ["Si", 0.8333, 0.0, 0.4404], ["Si", 0.6667, 0.1667, 0.4404], ["Si", 0.8333, 0.5, 0.4404], ["Si", 0.0, 0.8333, 0.4404], ["Si", 0.0, 0.3333, 0.4404], ["C", 1.0, 0.5, 0.4266], ["C", 0.1667, 0.8333, 0.4266], ["C", 0.0, 0.0, 0.4266], ["C", 0.1667, 0.3333, 0.4266], ["C", 0.3333, 0.6667, 0.4266], ["C", 0.3333, 0.1667, 0.4266], ["C", 0.5, 0.5, 0.4266], ["C", 0.6667, 0.8333, 0.4266], ["C", 0.5, 1.0, 0.4266], ["C", 0.6667, 0.3333, 0.4266], ["C", 0.8333, 0.6667, 0.4266], ["C", 0.8333, 0.1667, 0.4266], ["Si", 1.0, 0.5, 0.3846], ["Si", 0.1667, 0.8333, 0.3846], ["Si", 0.0, 0.0, 0.3846], ["Si", 0.1667, 0.3333, 0.3846], ["Si", 0.3333, 0.6667, 0.3846], ["Si", 0.3333, 0.1667, 0.3846], ["Si", 0.5, 0.5, 0.3846], ["Si", 0.6667, 0.8333, 0.3846], ["Si", 0.5, 1.0, 0.3846], ["Si", 0.6667, 0.3333, 0.3846], ["Si", 0.8333, 0.6667, 0.3846], ["Si", 0.8333, 0.1667, 0.3846], ["C", 0.1667, 0.6667, 0.3706], ["C", 0.3333, 0.0, 0.3706], ["C", 0.1667, 0.1667, 0.3706], ["C", 0.3333, 0.5, 0.3706], ["C", 0.5, 0.8333, 0.3706], ["C", 0.5, 0.3333, 0.3706], ["C", 0.6667, 0.6667, 0.3706], ["C", 0.8333, 0.0, 0.3706], ["C", 0.6667, 0.1667, 0.3706], ["C", 0.8333, 0.5, 0.3706], ["C", 0.0, 0.8333, 0.3706], ["C", 0.0, 0.3333, 0.3706], ["H", 0.1667, 0.6667, 0.3468], ["H", 0.3333, 0.0, 0.3468], ["H", 0.1667, 0.1667, 0.3468], ["H", 0.3333, 0.5, 0.3468], ["H", 0.5, 0.8333, 0.3468], ["H", 0.5, 0.3333, 0.3468], ["H", 0.6667, 0.6667, 0.3468], ["H", 0.8333, 0.0, 0.3468], ["H", 0.6667, 0.1667, 0.3468], ["H", 0.8333, 0.5, 0.3468], ["H", 0.0, 0.8333, 0.3468], ["H", 0.0, 0.3333, 0.3468], ["Si", 0.9974, 0.5033, 0.9999], ["Si", 0.1707, 0.8377, 0.9995], ["Si", 0.9988, 0.9993, 0.0079], ["Si", 0.1665, 0.334, 0.9987], ["Si", 0.3251, 0.66, 0.9967], ["Si", 0.337, 0.1676, 0.9987], ["Si", 0.5011, 0.5024, 0.9991], ["Si", 0.6635, 0.8325, 0.9988], ["Si", 0.5025, 0.0024, 0.9988], ["Si", 0.6681, 0.332, 0.9986], ["Si", 0.8278, 0.6659, 0.9998], ["Si", 0.8336, 0.1663, 0.0017], ["C", 0.1654, 0.6687, 0.0134], ["C", 0.3355, 0.0023, 0.0136], ["C", 0.1679, 0.1673, 0.013], ["C", 0.332, 0.4987, 0.0132], ["C", 0.495, 0.8306, 0.012], ["C", 0.5014, 0.3341, 0.0128], ["C", 0.665, 0.6681, 0.0142], ["C", 0.8318, 0.9985, 0.0148], ["C", 0.6671, 0.1668, 0.0145], ["C", 0.8305, 0.5004, 0.0136], ["C", 0.9999, 0.8321, 0.0137], ["C", 0.0013, 0.3358, 0.0134], ["Si", 0.1673, 0.6672, 0.0554], ["Si", 0.3345, 0.0004, 0.0555], ["Si", 0.1679, 0.1679, 0.0563], ["Si", 0.3332, 0.5005, 0.0552], ["Si", 0.4981, 0.8319, 0.0547], ["Si", 0.5008, 0.3335, 0.0552], ["Si", 0.6656, 0.6663, 0.0557], ["Si", 0.8322, 0.9993, 0.0569], ["Si", 0.6663, 0.1669, 0.0559], ["Si", 0.8322, 0.4995, 0.0556], ["Si", 0.9999, 0.8322, 0.0566], ["Si", 0.0007, 0.3348, 0.0556], ["C", 0.1667, 0.5, 0.0697], ["C", 0.3333, 0.8333, 0.0697], ["C", 0.1667, 1.0, 0.0697], ["C", 0.3333, 0.3333, 0.0697], ["C", 0.5, 0.6667, 0.0697], ["C", 0.5, 0.1667, 0.0697], ["C", 0.6667, 0.5, 0.0697], ["C", 0.8333, 0.8333, 0.0697], ["C", 0.6667, 1.0, 0.0697], ["C", 0.8333, 0.3333, 0.0697], ["C", 0.0, 0.6667, 0.0697], ["C", 0.0, 0.1667, 0.0697], ["Si", 0.1667, 0.5, 0.1117], ["Si", 0.3333, 0.8333, 0.1117], ["Si", 0.1667, 1.0, 0.1117], ["Si", 0.3333, 0.3333, 0.1117], ["Si", 0.5, 0.6667, 0.1117], ["Si", 0.5, 0.1667, 0.1117], ["Si", 0.6667, 0.5, 0.1117], ["Si", 0.8333, 0.8333, 0.1117], ["Si", 0.6667, 1.0, 0.1117], ["Si", 0.8333, 0.3333, 0.1117], ["Si", 0.0, 0.6667, 0.1117], ["Si", 0.0, 0.1667, 0.1117], ["C", 0.1667, 0.6667, 0.1257], ["C", 0.3333, 0.0, 0.1257], ["C", 0.1667, 0.1667, 0.1257], ["C", 0.3333, 0.5, 0.1257], ["C", 0.5, 0.8333, 0.1257], ["C", 0.5, 0.3333, 0.1257], ["C", 0.6667, 0.6667, 0.1257], ["C", 0.8333, 0.0, 0.1257], ["C", 0.6667, 0.1667, 0.1257], ["C", 0.8333, 0.5, 0.1257], ["C", 0.0, 0.8333, 0.1257], ["C", 0.0, 0.3333, 0.1257], ["Si", 0.1667, 0.6667, 0.1676], ["Si", 0.3333, 0.0, 0.1676], ["Si", 0.1667, 0.1667, 0.1676], ["Si", 0.3333, 0.5, 0.1676], ["Si", 0.5, 0.8333, 0.1676], ["Si", 0.5, 0.3333, 0.1676], ["Si", 0.6667, 0.6667, 0.1676], ["Si", 0.8333, 0.0, 0.1676], ["Si", 0.6667, 0.1667, 0.1676], ["Si", 0.8333, 0.5, 0.1676], ["Si", 0.0, 0.8333, 0.1676], ["Si", 0.0, 0.3333, 0.1676], ["C", 1.0, 0.5, 0.1814], ["C", 0.1667, 0.8333, 0.1814], ["C", 0.0, 0.0, 0.1814], ["C", 0.1667, 0.3333, 0.1814], ["C", 0.3333, 0.6667, 0.1814], ["C", 0.3333, 0.1667, 0.1814], ["C", 0.5, 0.5, 0.1814], ["C", 0.6667, 0.8333, 0.1814], ["C", 0.5, 1.0, 0.1814], ["C", 0.6667, 0.3333, 0.1814], ["C", 0.8333, 0.6667, 0.1814], ["C", 0.8333, 0.1667, 0.1814], ["Si", 1.0, 0.5, 0.2235], ["Si", 0.1667, 0.8333, 0.2235], ["Si", 0.0, 0.0, 0.2235], ["Si", 0.1667, 0.3333, 0.2235], ["Si", 0.3333, 0.6667, 0.2235], ["Si", 0.3333, 0.1667, 0.2235], ["Si", 0.5, 0.5, 0.2235], ["Si", 0.6667, 0.8333, 0.2235], ["Si", 0.5, 1.0, 0.2235], ["Si", 0.6667, 0.3333, 0.2235], ["Si", 0.8333, 0.6667, 0.2235], ["Si", 0.8333, 0.1667, 0.2235], ["C", 0.1667, 0.6667, 0.2374], ["C", 0.3333, 0.0, 0.2374], ["C", 0.1667, 0.1667, 0.2374], ["C", 0.3333, 0.5, 0.2374], ["C", 0.5, 0.8333, 0.2374], ["C", 0.5, 0.3333, 0.2374], ["C", 0.6667, 0.6667, 0.2374], ["C", 0.8333, 0.0, 0.2374], ["C", 0.6667, 0.1667, 0.2374], ["C", 0.8333, 0.5, 0.2374], ["C", 0.0, 0.8333, 0.2374], ["C", 0.0, 0.3333, 0.2374], ["H", 0.1667, 0.6667, 0.2612], ["H", 0.3333, 0.0, 0.2612], ["H", 0.1667, 0.1667, 0.2612], ["H", 0.3333, 0.5, 0.2612], ["H", 0.5, 0.8333, 0.2612], ["H", 0.5, 0.3333, 0.2612], ["H", 0.6667, 0.6667, 0.2612], ["H", 0.8333, 0.0, 0.2612], ["H", 0.6667, 0.1667, 0.2612], ["H", 0.8333, 0.5, 0.2612], ["H", 0.0, 0.8333, 0.2612], ["H", 0.0, 0.3333, 0.2612], ["O", 0.3324, 0.1775, 0.646], ["O", 0.1718, 0.8516, 0.9633], ["O", 0.3116, 0.6916, 0.6437], ["Ho", 0.4168, 0.5696, 0.8704], ["Ho", 0.6666, 0.6919, 0.9311], ["O", 0.5209, 0.6879, 0.7868], ["O", 0.9878, 0.2774, 0.7075], ["O", 0.0866, 0.2043, 0.8588], ["O", 0.6101, 0.5133, 0.7526], ["O", 0.1434, 0.6739, 0.8147], ["O", 0.5414, 0.506, 0.9008], ["O", 0.6781, 0.3207, 0.962], ["O", 0.5547, 0.0566, 0.9045], ["Ho", 0.1247, 0.7028, 0.8634], ["O", 0.4066, 0.3278, 0.7938], ["O", 0.1666, 0.3286, 0.9623], ["O", 0.6491, 0.1336, 0.6967], ["O", 0.48, 0.2672, 0.7075], ["Ho", 0.754, 0.0994, 0.8045], ["Ho", 0.6163, 0.448, 0.6781], ["O", 0.6832, 0.8363, 0.6445], ["Ho", 0.8695, 0.3428, 0.6762], ["Ho", 0.6822, 0.254, 0.741], ["O", 0.835, 0.1575, 0.6459], ["O", 0.7852, 0.441, 0.7065], ["Ho", 0.3614, 0.3456, 0.9291], ["O", 0.3588, 0.7518, 0.8577], ["O", 0.9812, 0.7534, 0.6955], ["Ho", 0.0023, 0.6972, 0.9328], ["Ho", 0.1217, 0.4596, 0.7388], ["O", 0.1381, 0.2875, 0.7634], ["Hf", 0.3475, 0.7133, 0.8091], ["Hf", 0.1239, 0.4665, 0.9348], ["Hf", 0.1248, 0.7135, 0.6741], ["O", 0.8983, 0.4985, 0.8555], ["O", 0.3045, 0.732, 0.7634], ["O", 0.3107, 0.1612, 0.9005], ["O", 0.1994, 0.0418, 0.8209], ["O", 0.9391, 0.024, 0.7976], ["O", 0.4084, 0.0767, 0.7591], ["O", 0.8136, 0.8277, 0.7491], ["Ho", 0.9101, 0.4807, 0.8049], ["O", 0.6731, 0.842, 0.9636], ["O", 0.8282, 0.1494, 0.9661], ["Ho", 0.5785, 0.711, 0.7369], ["O", 0.5166, 0.9993, 0.6449], ["O", 0.0907, 0.5855, 0.9052], ["O", 0.2951, 0.5141, 0.8244], ["Ho", 0.3582, 0.5749, 0.6758], ["O", 0.184, 0.8627, 0.6429], ["Hf", 0.9884, 0.8691, 0.803], ["Ho", 0.9397, 0.0693, 0.743], ["O", 0.1774, 0.3598, 0.6468], ["O", 0.6736, 0.2686, 0.7952], ["O", 0.9925, 0.9828, 0.6447], ["Ho", 0.3392, 0.0111, 0.9293], ["O", 0.3361, 0.1696, 0.9626], ["O", 0.5762, 0.553, 0.8406], ["O", 0.6755, 0.3314, 0.6454], ["O", 0.8298, 0.6746, 0.9641], ["O", 0.9568, 0.3056, 0.8165], ["Ho", 0.1574, 0.2715, 0.8116], ["O", 0.1589, 0.5756, 0.6969], ["O", 0.5178, 0.7984, 0.6976], ["O", 0.3562, 0.4951, 0.7218], ["O", 0.5133, 0.0223, 0.9627], ["O", 0.7494, 0.0878, 0.8554], ["O", 0.2743, 0.8805, 0.7027], ["Ho", 0.9442, 0.2928, 0.8673], ["O", 0.8172, 0.6574, 0.6433], ["O", 0.5083, 0.5087, 0.9631], ["O", 0.1543, 0.1265, 0.7159], ["Hf", 0.5582, 0.9356, 0.8702], ["O", 0.2904, 0.6285, 0.9612], ["Ho", 0.4119, 0.0826, 0.6774], ["Hf", 0.6565, 0.9722, 0.6752], ["O", 0.7624, 0.1104, 0.7563], ["O", 0.9768, 0.8113, 0.8466], ["Hf", 0.8477, 0.8088, 0.6736], ["Ho", 0.1326, 0.0338, 0.8701], ["Ho", 0.8509, 0.6416, 0.7392], ["O", 0.841, 0.9815, 0.6936], ["O", 0.9945, 0.5102, 0.9637], ["Hf", 0.5774, 0.5412, 0.7966], ["O", 0.935, 0.4848, 0.7567], ["O", 0.5945, 0.7909, 0.8882], ["O", 0.0016, 0.5316, 0.645], ["O", 0.0776, 0.8369, 0.7651], ["Hf", 0.7111, 0.1831, 0.938], ["Ho", 0.4375, 0.1368, 0.805], ["Ho", 0.0731, 0.1696, 0.6764], ["O", 0.6881, 0.6594, 0.6986], ["Hf", 0.2625, 0.8776, 0.7467], ["O", 0.8524, 0.7226, 0.9048], ["Ho", 0.3431, 0.2982, 0.741], ["Ho", 0.7718, 0.6094, 0.8644], ["O", 0.8983, 0.2943, 0.9154], ["O", 0.4922, 0.511, 0.6459], ["O", 0.5014, 0.9528, 0.8193], ["O", 0.1672, 0.8683, 0.898], ["O", 0.8114, 0.6417, 0.7999], ["O", 0.2457, 0.4396, 0.9043]]}, "structure_after_r2scan": {"lattice_angstrom": [[9.228, 5.328, 0.0], [-9.228, 5.328, 0.0], [0.0, 0.0, 45.072]], "sites_fractional": [["Si", 0.0006, 0.507, 0.6083], ["Si", 0.1705, 0.8402, 0.6069], ["Si", 0.9996, 0.9969, 0.6083], ["Si", 0.1694, 0.3398, 0.6103], ["Si", 0.3294, 0.6725, 0.6083], ["Si", 0.3351, 0.17, 0.6099], ["Si", 0.4985, 0.5026, 0.6094], ["Si", 0.6692, 0.8321, 0.6079], ["Si", 0.5036, 0.9997, 0.6085], ["Si", 0.6682, 0.3324, 0.6088], ["Si", 0.8301, 0.6634, 0.6068], ["Si", 0.8348, 0.1646, 0.609], ["C", 0.1654, 0.6705, 0.5934], ["C", 0.3385, 0.0051, 0.5945], ["C", 0.1666, 0.1689, 0.596], ["C", 0.3331, 0.5043, 0.5952], ["C", 0.5016, 0.8334, 0.5946], ["C", 0.5015, 0.336, 0.5955], ["C", 0.6652, 0.6658, 0.5938], ["C", 0.8349, 0.0001, 0.5943], ["C", 0.669, 0.1666, 0.5948], ["C", 0.8323, 0.4988, 0.5939], ["C", 0.9994, 0.8324, 0.5939], ["C", 0.0006, 0.3364, 0.5961], ["Si", 0.1662, 0.667, 0.552], ["Si", 0.3348, 0.0013, 0.5525], ["Si", 0.1666, 0.1673, 0.5531], ["Si", 0.3332, 0.5007, 0.5528], ["Si", 0.5002, 0.8331, 0.5524], ["Si", 0.5003, 0.3338, 0.5529], ["Si", 0.6658, 0.6661, 0.5521], ["Si", 0.8336, 0.0001, 0.5523], ["Si", 0.667, 0.1666, 0.5526], ["Si", 0.833, 0.4994, 0.5521], ["Si", 0.9997, 0.833, 0.5521], ["Si", 0.0001, 0.3338, 0.553], ["C", 0.1667, 0.5, 0.5383], ["C", 0.3333, 0.8333, 0.5383], ["C", 0.1667, 1.0, 0.5383], ["C", 0.3333, 0.3333, 0.5383], ["C", 0.5, 0.6667, 0.5383], ["C", 0.5, 0.1667, 0.5383], ["C", 0.6667, 0.5, 0.5383], ["C", 0.8333, 0.8333, 0.5383], ["C", 0.6667, 1.0, 0.5383], ["C", 0.8333, 0.3333, 0.5383], ["C", 0.0, 0.6667, 0.5383], ["C", 0.0, 0.1667, 0.5383], ["Si", 0.1667, 0.5, 0.4963], ["Si", 0.3333, 0.8333, 0.4963], ["Si", 0.1667, 1.0, 0.4963], ["Si", 0.3333, 0.3333, 0.4963], ["Si", 0.5, 0.6667, 0.4963], ["Si", 0.5, 0.1667, 0.4963], ["Si", 0.6667, 0.5, 0.4963], ["Si", 0.8333, 0.8333, 0.4963], ["Si", 0.6667, 1.0, 0.4963], ["Si", 0.8333, 0.3333, 0.4963], ["Si", 0.0, 0.6667, 0.4963], ["Si", 0.0, 0.1667, 0.4963], ["C", 0.1667, 0.6667, 0.4823], ["C", 0.3333, 0.0, 0.4823], ["C", 0.1667, 0.1667, 0.4823], ["C", 0.3333, 0.5, 0.4823], ["C", 0.5, 0.8333, 0.4823], ["C", 0.5, 0.3333, 0.4823], ["C", 0.6667, 0.6667, 0.4823], ["C", 0.8333, 0.0, 0.4823], ["C", 0.6667, 0.1667, 0.4823], ["C", 0.8333, 0.5, 0.4823], ["C", 0.0, 0.8333, 0.4823], ["C", 0.0, 0.3333, 0.4823], ["Si", 0.1667, 0.6667, 0.4404], ["Si", 0.3333, 0.0, 0.4404], ["Si", 0.1667, 0.1667, 0.4404], ["Si", 0.3333, 0.5, 0.4404], ["Si", 0.5, 0.8333, 0.4404], ["Si", 0.5, 0.3333, 0.4404], ["Si", 0.6667, 0.6667, 0.4404], ["Si", 0.8333, 0.0, 0.4404], ["Si", 0.6667, 0.1667, 0.4404], ["Si", 0.8333, 0.5, 0.4404], ["Si", 0.0, 0.8333, 0.4404], ["Si", 0.0, 0.3333, 0.4404], ["C", 1.0, 0.5, 0.4266], ["C", 0.1667, 0.8333, 0.4266], ["C", 0.0, 0.0, 0.4266], ["C", 0.1667, 0.3333, 0.4266], ["C", 0.3333, 0.6667, 0.4266], ["C", 0.3333, 0.1667, 0.4266], ["C", 0.5, 0.5, 0.4266], ["C", 0.6667, 0.8333, 0.4266], ["C", 0.5, 1.0, 0.4266], ["C", 0.6667, 0.3333, 0.4266], ["C", 0.8333, 0.6667, 0.4266], ["C", 0.8333, 0.1667, 0.4266], ["Si", 1.0, 0.5, 0.3846], ["Si", 0.1667, 0.8333, 0.3846], ["Si", 0.0, 0.0, 0.3846], ["Si", 0.1667, 0.3333, 0.3846], ["Si", 0.3333, 0.6667, 0.3846], ["Si", 0.3333, 0.1667, 0.3846], ["Si", 0.5, 0.5, 0.3846], ["Si", 0.6667, 0.8333, 0.3846], ["Si", 0.5, 1.0, 0.3846], ["Si", 0.6667, 0.3333, 0.3846], ["Si", 0.8333, 0.6667, 0.3846], ["Si", 0.8333, 0.1667, 0.3846], ["C", 0.1667, 0.6667, 0.3706], ["C", 0.3333, 0.0, 0.3706], ["C", 0.1667, 0.1667, 0.3706], ["C", 0.3333, 0.5, 0.3706], ["C", 0.5, 0.8333, 0.3706], ["C", 0.5, 0.3333, 0.3706], ["C", 0.6667, 0.6667, 0.3706], ["C", 0.8333, 0.0, 0.3706], ["C", 0.6667, 0.1667, 0.3706], ["C", 0.8333, 0.5, 0.3706], ["C", 0.0, 0.8333, 0.3706], ["C", 0.0, 0.3333, 0.3706], ["H", 0.1667, 0.6667, 0.3468], ["H", 0.3333, 0.0, 0.3468], ["H", 0.1667, 0.1667, 0.3468], ["H", 0.3333, 0.5, 0.3468], ["H", 0.5, 0.8333, 0.3468], ["H", 0.5, 0.3333, 0.3468], ["H", 0.6667, 0.6667, 0.3468], ["H", 0.8333, 0.0, 0.3468], ["H", 0.6667, 0.1667, 0.3468], ["H", 0.8333, 0.5, 0.3468], ["H", 0.0, 0.8333, 0.3468], ["H", 0.0, 0.3333, 0.3468], ["Si", 0.9968, 0.5008, 0.9996], ["Si", 0.1698, 0.8354, 0.9992], ["Si", 0.9982, 0.9978, 0.0077], ["Si", 0.1657, 0.3312, 0.9988], ["Si", 0.3246, 0.6574, 0.9965], ["Si", 0.3357, 0.1645, 0.9985], ["Si", 0.5004, 0.4992, 0.9988], ["Si", 0.6635, 0.8295, 0.998], ["Si", 0.5019, 0.9998, 0.9986], ["Si", 0.6677, 0.3297, 0.9982], ["Si", 0.8279, 0.6639, 0.9995], ["Si", 0.8328, 0.1638, 0.0014], ["C", 0.165, 0.6666, 0.0131], ["C", 0.3348, 0.9997, 0.0133], ["C", 0.1675, 0.1654, 0.0131], ["C", 0.3319, 0.4968, 0.0129], ["C", 0.4952, 0.8286, 0.0115], ["C", 0.5008, 0.3315, 0.0125], ["C", 0.6646, 0.6655, 0.0138], ["C", 0.8309, 0.9963, 0.0145], ["C", 0.6667, 0.1648, 0.0143], ["C", 0.8304, 0.4983, 0.0133], ["C", 0.9995, 0.8308, 0.0135], ["C", 0.0004, 0.3335, 0.0132], ["Si", 0.1672, 0.667, 0.0551], ["Si", 0.3344, 0.9999, 0.0553], ["Si", 0.1677, 0.1673, 0.0563], ["Si", 0.3332, 0.5001, 0.055], ["Si", 0.4981, 0.8314, 0.0544], ["Si", 0.5008, 0.3329, 0.055], ["Si", 0.6655, 0.6659, 0.0554], ["Si", 0.832, 0.9988, 0.0567], ["Si", 0.6662, 0.1667, 0.0557], ["Si", 0.8319, 0.499, 0.0554], ["Si", 0.9998, 0.8321, 0.0564], ["Si", 0.0004, 0.3343, 0.0554], ["C", 0.1667, 0.5, 0.0697], ["C", 0.3333, 0.8333, 0.0697], ["C", 0.1667, 1.0, 0.0697], ["C", 0.3333, 0.3333, 0.0697], ["C", 0.5, 0.6667, 0.0697], ["C", 0.5, 0.1667, 0.0697], ["C", 0.6667, 0.5, 0.0697], ["C", 0.8333, 0.8333, 0.0697], ["C", 0.6667, 1.0, 0.0697], ["C", 0.8333, 0.3333, 0.0697], ["C", 0.0, 0.6667, 0.0697], ["C", 0.0, 0.1667, 0.0697], ["Si", 0.1667, 0.5, 0.1117], ["Si", 0.3333, 0.8333, 0.1117], ["Si", 0.1667, 1.0, 0.1117], ["Si", 0.3333, 0.3333, 0.1117], ["Si", 0.5, 0.6667, 0.1117], ["Si", 0.5, 0.1667, 0.1117], ["Si", 0.6667, 0.5, 0.1117], ["Si", 0.8333, 0.8333, 0.1117], ["Si", 0.6667, 1.0, 0.1117], ["Si", 0.8333, 0.3333, 0.1117], ["Si", 0.0, 0.6667, 0.1117], ["Si", 0.0, 0.1667, 0.1117], ["C", 0.1667, 0.6667, 0.1257], ["C", 0.3333, 0.0, 0.1257], ["C", 0.1667, 0.1667, 0.1257], ["C", 0.3333, 0.5, 0.1257], ["C", 0.5, 0.8333, 0.1257], ["C", 0.5, 0.3333, 0.1257], ["C", 0.6667, 0.6667, 0.1257], ["C", 0.8333, 0.0, 0.1257], ["C", 0.6667, 0.1667, 0.1257], ["C", 0.8333, 0.5, 0.1257], ["C", 0.0, 0.8333, 0.1257], ["C", 0.0, 0.3333, 0.1257], ["Si", 0.1667, 0.6667, 0.1676], ["Si", 0.3333, 0.0, 0.1676], ["Si", 0.1667, 0.1667, 0.1676], ["Si", 0.3333, 0.5, 0.1676], ["Si", 0.5, 0.8333, 0.1676], ["Si", 0.5, 0.3333, 0.1676], ["Si", 0.6667, 0.6667, 0.1676], ["Si", 0.8333, 0.0, 0.1676], ["Si", 0.6667, 0.1667, 0.1676], ["Si", 0.8333, 0.5, 0.1676], ["Si", 0.0, 0.8333, 0.1676], ["Si", 0.0, 0.3333, 0.1676], ["C", 1.0, 0.5, 0.1814], ["C", 0.1667, 0.8333, 0.1814], ["C", 0.0, 0.0, 0.1814], ["C", 0.1667, 0.3333, 0.1814], ["C", 0.3333, 0.6667, 0.1814], ["C", 0.3333, 0.1667, 0.1814], ["C", 0.5, 0.5, 0.1814], ["C", 0.6667, 0.8333, 0.1814], ["C", 0.5, 1.0, 0.1814], ["C", 0.6667, 0.3333, 0.1814], ["C", 0.8333, 0.6667, 0.1814], ["C", 0.8333, 0.1667, 0.1814], ["Si", 1.0, 0.5, 0.2235], ["Si", 0.1667, 0.8333, 0.2235], ["Si", 0.0, 0.0, 0.2235], ["Si", 0.1667, 0.3333, 0.2235], ["Si", 0.3333, 0.6667, 0.2235], ["Si", 0.3333, 0.1667, 0.2235], ["Si", 0.5, 0.5, 0.2235], ["Si", 0.6667, 0.8333, 0.2235], ["Si", 0.5, 1.0, 0.2235], ["Si", 0.6667, 0.3333, 0.2235], ["Si", 0.8333, 0.6667, 0.2235], ["Si", 0.8333, 0.1667, 0.2235], ["C", 0.1667, 0.6667, 0.2374], ["C", 0.3333, 0.0, 0.2374], ["C", 0.1667, 0.1667, 0.2374], ["C", 0.3333, 0.5, 0.2374], ["C", 0.5, 0.8333, 0.2374], ["C", 0.5, 0.3333, 0.2374], ["C", 0.6667, 0.6667, 0.2374], ["C", 0.8333, 0.0, 0.2374], ["C", 0.6667, 0.1667, 0.2374], ["C", 0.8333, 0.5, 0.2374], ["C", 0.0, 0.8333, 0.2374], ["C", 0.0, 0.3333, 0.2374], ["H", 0.1667, 0.6667, 0.2612], ["H", 0.3333, 0.0, 0.2612], ["H", 0.1667, 0.1667, 0.2612], ["H", 0.3333, 0.5, 0.2612], ["H", 0.5, 0.8333, 0.2612], ["H", 0.5, 0.3333, 0.2612], ["H", 0.6667, 0.6667, 0.2612], ["H", 0.8333, 0.0, 0.2612], ["H", 0.6667, 0.1667, 0.2612], ["H", 0.8333, 0.5, 0.2612], ["H", 0.0, 0.8333, 0.2612], ["H", 0.0, 0.3333, 0.2612], ["O", 0.3381, 0.1736, 0.6461], ["O", 0.17, 0.847, 0.9628], ["O", 0.3105, 0.6848, 0.6443], ["Ho", 0.4179, 0.5574, 0.8706], ["Ho", 0.6658, 0.6787, 0.9311], ["O", 0.5206, 0.6737, 0.7868], ["O", 0.9839, 0.2715, 0.7074], ["O", 0.0837, 0.1872, 0.858], ["O", 0.6128, 0.5057, 0.7525], ["O", 0.1411, 0.6559, 0.8146], ["O", 0.533, 0.4941, 0.9018], ["O", 0.6778, 0.3164, 0.9615], ["O", 0.55, 0.0437, 0.9038], ["Ho", 0.1242, 0.6913, 0.8637], ["O", 0.4065, 0.3126, 0.7926], ["O", 0.1646, 0.3229, 0.9623], ["O", 0.6492, 0.1283, 0.6969], ["O", 0.4767, 0.2609, 0.707], ["Ho", 0.7555, 0.0903, 0.8044], ["Ho", 0.6131, 0.4394, 0.6779], ["O", 0.682, 0.8325, 0.6446], ["Ho", 0.867, 0.3374, 0.6756], ["Ho", 0.6962, 0.2506, 0.7412], ["O", 0.8359, 0.1538, 0.6461], ["O", 0.7834, 0.4339, 0.706], ["Ho", 0.3557, 0.3365, 0.9294], ["O", 0.3573, 0.7374, 0.8572], ["O", 0.9821, 0.744, 0.6952], ["Ho", 0.0028, 0.6901, 0.9328], ["Ho", 0.119, 0.4464, 0.7385], ["O", 0.1372, 0.2764, 0.7631], ["Hf", 0.3453, 0.696, 0.8092], ["Hf", 0.1233, 0.4604, 0.9348], ["Hf", 0.1294, 0.7068, 0.6739], ["O", 0.9001, 0.4889, 0.8548], ["O", 0.3013, 0.7129, 0.7632], ["O", 0.3092, 0.1527, 0.9006], ["O", 0.2034, 0.0306, 0.8205], ["O", 0.9436, 0.0133, 0.7968], ["O", 0.4081, 0.0558, 0.7594], ["O", 0.815, 0.817, 0.7487], ["Ho", 0.911, 0.4676, 0.8049], ["O", 0.6733, 0.8341, 0.9627], ["O", 0.827, 0.1464, 0.9657], ["Ho", 0.5793, 0.6973, 0.7369], ["O", 0.5158, 0.9948, 0.6453], ["O", 0.0906, 0.5798, 0.9053], ["O", 0.2936, 0.4969, 0.8242], ["Ho", 0.3584, 0.5674, 0.676], ["O", 0.1814, 0.856, 0.6431], ["Hf", 0.9904, 0.8566, 0.8023], ["Ho", 0.9403, 0.0583, 0.7429], ["O", 0.1763, 0.3536, 0.6471], ["O", 0.677, 0.2555, 0.7951], ["O", 0.9917, 0.979, 0.6449], ["Ho", 0.3379, 0.0042, 0.9294], ["O", 0.3328, 0.1628, 0.9623], ["O", 0.575, 0.5359, 0.8408], ["O", 0.677, 0.3287, 0.6454], ["O", 0.8317, 0.6716, 0.9636], ["O", 0.9576, 0.2934, 0.8165], ["Ho", 0.1558, 0.2569, 0.8111], ["O", 0.1608, 0.5678, 0.6974], ["O", 0.5195, 0.7885, 0.698], ["O", 0.357, 0.4844, 0.7215], ["O", 0.5119, 0.0186, 0.9624], ["O", 0.7503, 0.0762, 0.8553], ["O", 0.2782, 0.8733, 0.7026], ["Ho", 0.9444, 0.2767, 0.8671], ["O", 0.8166, 0.6539, 0.6432], ["O", 0.5059, 0.5019, 0.9627], ["O", 0.1519, 0.1218, 0.7153], ["Hf", 0.5572, 0.9241, 0.8699], ["O", 0.2893, 0.6245, 0.9609], ["Ho", 0.4125, 0.0766, 0.6777], ["Hf", 0.6558, 0.9649, 0.6756], ["O", 0.7691, 0.1036, 0.7565], ["O", 0.9807, 0.801, 0.8462], ["Hf", 0.8493, 0.8018, 0.6737], ["Ho", 0.1392, 0.0244, 0.869], ["Ho", 0.8496, 0.6307, 0.7381], ["O", 0.8415, 0.9757, 0.694], ["O", 0.9938, 0.5056, 0.9632], ["Hf", 0.5757, 0.5264, 0.7965], ["O", 0.9271, 0.4644, 0.7563], ["O", 0.595, 0.779, 0.8873], ["O", 0.0008, 0.5252, 0.6451], ["O", 0.0771, 0.8188, 0.7647], ["Hf", 0.7081, 0.1764, 0.9376], ["Ho", 0.4401, 0.1233, 0.804], ["Ho", 0.0668, 0.164, 0.6763], ["O", 0.6906, 0.6505, 0.6989], ["Hf", 0.263, 0.8602, 0.7464], ["O", 0.8475, 0.7011, 0.9042], ["Ho", 0.3418, 0.2896, 0.7404], ["Ho", 0.7775, 0.602, 0.8627], ["O", 0.8946, 0.2858, 0.9144], ["O", 0.4929, 0.5075, 0.646], ["O", 0.5032, 0.9416, 0.8192], ["O", 0.1671, 0.8598, 0.8976], ["O", 0.8118, 0.6294, 0.8005], ["O", 0.2416, 0.4294, 0.9038]]}, "definitions": "The barrier for holes is the channel's valence edge less the insulator's, and that for electrons is the insulator's conduction edge less the channel's. By our own rule, the glass's valence edge passes over one filled level for every 20 anions, which in oxides usually puts it 0.2 to 0.7 eV under the highest, and with nitrogen can put it further. Its conduction edge passes over up to as many empty levels that are spread over fewer than ten atoms.", "run_times": ["r²SCAN and HSE06 on the channel's crystal in our DFT code (8 atoms): 8 s on 16 vCPUs (Intel Xeon).", "melt, quench and vibrations of the glass with PET-MAD, 6 runs (98 atoms): 1,692 to 2,451 s each on 4 vCPUs (AMD EPYC).", "r²SCAN relaxation of the glass in our DFT code, 6 runs (98 atoms): 206 to 515 s each on 16 vCPUs (Intel Xeon).", "levels of the glass in our DFT code, once with HSE06 and twice with dielectric-dependent PBE0, 6 runs (98 atoms): 301 to 1,038 s each on 16 vCPUs (AMD EPYC, Intel Xeon).", "melt and quench of the insulator on the channel with PET-MAD, 10 runs (270 atoms): 1,234 to 2,832 s each on 16 vCPUs (AMD EPYC).", "r²SCAN relaxation of the stack in our DFT code, 10 runs (366 atoms): 221 to 665 s each on 16 vCPUs (AMD EPYC, Intel Xeon)."]}